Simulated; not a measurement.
{"step": "CO2* → CO* + O*", "face": "Al₃Ta(110)", "about": "Part of a network of reactions for the thermal atomic layer deposition of Al3Ta on itself. The slab was cut from the crystal at rev-vdW-DF2's lattice (a = 3.846, c = 8.550 Å), and is 8.1 Å thick, with its lowest 57% of atoms held and Al outermost. In rev-vdW-DF2 it had the lowest surface energy of 23 endings of 9 low-index faces that aren't polar, each in its smallest cell, at chemical potentials midway between those of the film's equilibria with its two neighbouring solids. In rev-vdW-DF2's tests of this slab with Cl, CO and an adatom, a finer k-mesh than the energies' moved an energy of adsorption by up to 0.01 eV (0.7%), a wider cell (where the site was the same) by 0.01 eV (0.6%), and more held layers by 0.04 eV (2.3%), where the percentages are of those energies' mean size.", "method": "Plane-wave PAW DFT in our DFT code. rev-vdW-DF2 made the structures and vibrations, from starts that learned potentials proposed, and r²SCAN+rVV10, optB88-vdW and RPBE are single points on those structures. optB88-vdW is close kin to rev-vdW-DF2, so their agreement shows little, and RPBE has no dispersion, so it binds large fragments too weakly. A star marks what is adsorbed. Each fragment is alone in its cell on a clean face, where a film that grows is crowded and rough. Energies are electronic, with no zero-point energy unless they say so. The slab is Al66Ta18, with its lowest 48 atoms held, in a cell of 1.40 nm² by 22.5 Å, with a dipole correction. Its k-mesh is 2×2 shifted for structures and 3×3 for energies, which are extrapolated from a Gaussian smearing of 0.2 eV. Each energy had a search for lower electronic states. rev-vdW-DF2's also tested for a magnet, and the other methods have spin only where it found one. Wavenumbers are with the slab held still, so by the reduced mass the stretch of a bond to one of its atoms is too low, by up to about half where that atom is much the lighter. Reactants and products are each at their lowest found, and apart, from runs that aren't among those timed here. Free molecules and solids were relaxed in rev-vdW-DF2 too, in cells and meshes of their own, and each method has one cutoff for them and the slab. Atoms count as bonded within 1.22 times the sum of their covalent radii plus 0.1 Å, and hollows of different stacking aren't told apart.", "search": "The learned potential PET-MAD began 18 scans and 40 guesses with the bonds half made, and refined the lowest, which it also tried at 24 other places. Another learned potential climbed from 32 copies of the lowest tops. DFT tried 2 of the lowest paths, and a lower one may exist. Moves between sites and conformers are taken to be faster than the step. One calculator jumped between all these structures, which is the likely cause of any warning on its trajectory's energy.", "known_errors": ["Against 15 barriers of small molecules on Ru, Rh, Ir and NiAl, derived from measurements (three are those of functionals that match molecular beams, one of them RPBE), the mean absolute error was 0.41 eV (46% of the mean size) in rev-vdW-DF2, 0.50 (55%) in r²SCAN+rVV10, 0.35 (39%) in optB88-vdW and 0.16 (18%) in RPBE. On average rev-vdW-DF2 put the 7 from the gas 0.56 eV (77%) too low, the 5 splittings on the surface 0.29 eV (31%) too low and the 3 recombinations 0.28 eV (22%) too high. In rev-vdW-DF2, 29 differences between them of over 0.2 eV (0.87 on average) were 58% off, and 86% had the right sign. So rev-vdW-DF2 missed our pass mark (0.2 eV and 25%, with differences under 50% off and 85% right in sign). RPBE met it. Trends between faces are barely tested. No measured case had a halogen, a precursor or a large ligand, or was on Mo or a silicide.", "A random 162 steps were searched again on PET-MAD alone, about three times as hard and from another seed. In rev-vdW-DF2 its top was over 0.1 eV lower (about 14% of a typical barrier) in 24, and that much higher in 11. Only 10 of the lower ones were converged saddles that lead to the products, and those were at most 0.5 eV lower.", "As a test of the program alone, VASP made r²SCAN+rVV10 single points on the same structures for 1099 steps of smaller fragments without spin. Its barriers differed from our DFT code's by a mean 0.004 eV (0.6% of their mean size), and by at most 0.03."], "outcome": "The top is a saddle that was converged on DFT's forces, with a negative curvature along its mode. DFT relaxations from its two sides gave the structures before and after it. Those could stop at 0.05 eV/Å, so either may be a shelf and no true minimum.", "top_above_the_reactants_eV": {"rev-vdW-DF2": 0.16, "r²SCAN+rVV10": 0.2, "optB88-vdW": 0.15, "RPBE": 0.16, "range": "0.05 eV, 30% of their mean size (0.05 eV without RPBE)"}, "top_above_the_free_molecule_eV": {"rev-vdW-DF2": -0.83, "r²SCAN+rVV10": -0.83, "optB88-vdW": -0.88, "RPBE": -0.03, "range": "0.85 eV, 132% of their mean size (0.05 eV without RPBE)", "signs": "too near zero to tell"}, "reaction_energy_eV": {"rev-vdW-DF2": -0.76, "r²SCAN+rVV10": -0.75, "optB88-vdW": -0.84, "RPBE": -0.73, "range": "0.11 eV, 14% of their mean size (0.09 eV without RPBE)", "signs": "agree"}, "rates": {"about": "By transition-state theory, at kT/h over the highest in free energy of the top and the two sides, with no tunnelling, diffusion or count of equivalent paths. Where two fragments meet, a constant is per site, and is to be multiplied by both coverages. The adsorbate's atoms vibrate harmonically on a rigid slab, with imaginary modes and those under 50 cm⁻¹ raised to that, which understates the entropy of what is loosely bound.", "°C": [200, 300, 400], "forward": {"rev-vdW-DF2_zero_point_change_to_the_top_eV": -0.04, "rev-vdW-DF2_prefactor_over_the_top_at_300_°C_per_s": "4.5e+12", "log10_rate_constant_per_s": {"rev-vdW-DF2": [11.4, 11.6, 11.8], "r²SCAN+rVV10": [10.9, 11.3, 11.5], "optB88-vdW": [11.4, 11.7, 11.8], "RPBE": [11.3, 11.6, 11.8], "range": [0.5, 0.4, 0.3], "range_without_RPBE": [0.5, 0.4, 0.3]}}, "backward": {"rev-vdW-DF2_zero_point_change_to_the_top_eV": -0.01, "rev-vdW-DF2_prefactor_over_the_top_at_300_°C_per_s": "9.1e+11", "log10_rate_constant_per_s": {"rev-vdW-DF2": [2.3, 4.0, 5.2], "r²SCAN+rVV10": [2.0, 3.7, 4.9], "optB88-vdW": [1.5, 3.3, 4.6], "RPBE": [2.5, 4.2, 5.3], "range": [1.0, 0.9, 0.7], "range_without_RPBE": [0.8, 0.7, 0.6]}}, "from_the_gas": {"about": "Of an ideal gas that is trapped at every collision, and then either leaves or takes this step, on 15 sites a nm².", "collisions_per_site_and_s_at_10_Pa": [12000.0, 11000.0, 10000.0], "log10_chance_per_collision": {"rev-vdW-DF2": [0.0, 0.0, 0.0], "r²SCAN+rVV10": [0.0, 0.0, 0.0], "optB88-vdW": [0.0, 0.0, 0.0], "RPBE": [-3.4, -3.4, -3.4], "range": [3.4, 3.4, 3.4], "range_without_RPBE": [0.0, 0.0, 0.0]}}}, "in_rev-vdW-DF2": {"apart": {"CO2*": "O to 1 Al (×2); C to 2 Al and 1 Ta", "CO*": "C to 1 Ta", "O*": "O to 2 Al and 1 Ta"}, "along_the_path": {"before": {"eV_against_the_top_on_the_structures_mesh": -0.03, "parting_O1–C2_Å": 1.45, "bonded": "O to 2 Al; C to 2 Al and 1 Ta; O to 1 Al"}, "top": {"eV_against_the_top_on_the_structures_mesh": 0.0, "parting_O1–C2_Å": 1.52, "bonded": "O to 2 Al; C to 1 Al and 1 Ta; O to 1 Al"}, "after": {"eV_against_the_top_on_the_structures_mesh": -1.21, "parting_O1–C2_Å": 2.93, "bonded": "O to 3 Al; C to 1 Ta"}}, "at_the_top": {"bonds_to_the_slab_Å": {"O1–Al(s)": [1.91, 1.94], "C2–Ta(s)": [2.2], "C2–Al(s)": [2.38], "O3–Al(s)": [2.38]}, "own_bonds_Å": {"O1–C2": 1.52, "C2–O3": 1.24}, "bader_charge_e": -1.9, "bader_charges_e": {"O1": -1.37, "C2": 0.7, "O3": -1.23}, "work_function_eV": {"clean": 4.01, "with_it": 4.3}, "d_band_centre_of_the_bonded_atoms_when_clean_eV": 0.47, "largest_move_of_a_slab_atom_Å": 0.16, "wavenumbers_cm-1": "72 152 301 320 334 489 513 732 1459", "structure_Å": "O1 0.00 0.00 1.27; C2 0.28 1.43 0.86; O3 0.74 2.16 1.75; Al(s) 1.37 -0.52 0.05; Al(s) -1.46 -0.42 0.07; Ta(s) -0.08 1.76 -1.28; Al(s) 1.26 3.81 0.12"}}, "notes": ["No barrier was sought between the gas and its adsorbed state."], "doubts": ["Some of these results are doubtful; see the notes after them."], "notes_on_the_results": {"doubts": ["On a rigid slab the saddle has no imaginary mode, so its lowest one is left out of the rates.", "The minimum just after the top lies 0.27 eV below the products apart, so the way back from there is that much higher."]}, "run_times": ["a search for a fragment's poses with the learned potential PET-MAD (87 atoms): 628 s on 16 vCPUs (Intel Xeon).", "a search for a step's saddles with the learned potential PET-MAD (87 atoms): 693 s on 16 vCPUs (AMD EPYC).", "rev-vdW-DF2 search for a saddle and its ends in our DFT code, with the learned potential PET-MAD choosing the steps (87 atoms): 685 s on 16 vCPUs (AMD EPYC).", "rev-vdW-DF2 relaxation of a slab in our DFT code (84 atoms): 35 s on 16 vCPUs (AMD EPYC).", "rev-vdW-DF2 single point on a slab in our DFT code, with a search for lower electronic states, 3 runs (84 to 87 atoms): 15 to 180 s each on 16 vCPUs (AMD EPYC).", "r²SCAN+rVV10 single point on a slab in our DFT code, with a search for lower electronic states, 2 runs (84 to 87 atoms): 89 to 151 s each on 16 vCPUs (AMD EPYC).", "optB88-vdW single point on a slab in our DFT code, with a search for lower electronic states, 2 runs (84 to 87 atoms): 43 to 86 s each on 16 vCPUs (AMD EPYC, Intel Xeon).", "RPBE single point on a slab in our DFT code, with a search for lower electronic states, 2 runs (84 to 87 atoms): 25 to 32 s each on 16 vCPUs (AMD EPYC).", "searches for saddles and their ends with a learned potential, and not DFT (87 atoms): 13 s on one shared H100.", "rev-vdW-DF2 force constants of an adsorbate by finite differences in our DFT code (87 atoms): 283 s on 16 vCPUs (Intel Xeon)."]}